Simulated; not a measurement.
{"formula": "Sr4BiPI2", "space_group": "P2/m", "property": "relaxed structure and formation energy", "method": {"name": "r²SCAN+rVV10", "program": "our DFT code"}, "notes": ["A learned potential took the relaxation's first steps, and DFT finished it. No distortion of lower symmetry was looked for, except any that an order of spins or orbitals brings, so the crystal may be unstable against one.", "The values with spin–orbit coupling rest on a further run, with no atom moved. All the others leave it out. In our tests on six compounds, our DFT code and VASP differed by 0.01 eV per atom on average in the coupling's effect on the formation energy.", "The hull is built from a list of measured and predicted phases of these elements, in the same method. Most of those were relaxed by a learned potential and then loosely by DFT, which in a few left the potential's cell as it was.", "Without spin–orbit coupling, which lowers free atoms of Tl, Pb, Bi and Po, the cohesive energy is too high.", "A label such as Sr1 counts that element's sites, in the structure's order.", "Our list of phases has no other structure of this formula, so none was compared.", "Its two gaps alone don't show whether spin–orbit coupling has inverted the bands.", "Without spin–orbit coupling, the gap in r²SCAN+rVV10 of a compound of Pb, Bi or Po can be far wider than the real one, as it is in PbTe and Bi₂Te₃.", "With spin–orbit coupling a gap in r²SCAN+rVV10 is usually too narrow, unless the bands are inverted, so it needn't be nearer the real one than the gap without."], "values": {"formation_energy_eV_per_atom": -1.554, "energy_above_hull_meV_per_atom": 29, "cohesive_energy_eV_per_atom": 3.65, "band_gap_eV": 1.12, "gap_is_direct": true, "least_direct_gap_eV": 1.12, "density_g_per_cm3": 4.71, "volume_Å3_per_atom": 37.23, "magnetic_order": "none", "formation_energy_with_spin_orbit_eV_per_atom": -1.541, "band_gap_with_spin_orbit_eV": 0.84, "least_direct_gap_with_spin_orbit_eV": 0.84, "dimensions_of_bonding": 3, "is_polar": false, "nearest_neighbours_Å": {"Sr–P": 3.04, "Sr–Bi": 3.22, "Sr–I": 3.49}, "neighbours": {"Sr1": "2 P at 3.08 Å, 1 Bi at 3.24 Å and 3 I (1 at 3.49 and 2 at 3.61 Å)", "Sr2": "1 P at 3.04 Å, 2 Bi at 3.22 Å and 3 I (2 at 3.49 and 1 at 3.66 Å) [SrPI₃, all to one side, with angles of 82, 84, 93 and 174°]", "Bi": "6 Sr (4 at 3.22 and 2 at 3.24 Å) [octahedron, angles 81 to 99°]", "P": "6 Sr (2 at 3.04 and 4 at 3.08 Å)", "I1": "6 Sr (4 at 3.61 and 2 at 3.66 Å)", "I2": "6 Sr at 3.49 Å"}, "lowest_mixture_of_other_formulas": [{"formula": "Sr2BiI", "space_group": "C2/c", "share_of_atoms": 0.5, "formation_energy_eV_per_atom": -1.484, "structure_is_from": "Alexandria"}, {"formula": "Sr2PI", "space_group": "R-3m", "share_of_atoms": 0.5, "formation_energy_eV_per_atom": -1.682, "structure_is_by_analogy": true}], "energy_above_that_mixture_meV_per_atom": 29}, "structure": {"cell": {"a": 8.156, "b": 4.685, "c": 8.256, "beta": 109.25}, "sites": [["Sr", "2m", 0.2799, 0, 0.7981], ["Sr", "2n", 0.2535, 0.5, 0.2077], ["Bi", "1a", 0, 0, 0], ["P", "1e", 0.5, 0.5, 0], ["I", "1f", 0, 0.5, 0.5], ["I", "1g", 0.5, 0, 0.5]], "relaxed_in": "r²SCAN+rVV10", "before_relaxation": {"source": "a calculated one from the Alexandria database", "space_group": "P2/m", "cell": {"a": 8.241, "b": 4.727, "c": 8.408, "beta": 109.13}, "sites": [["Sr", "2m", 0.2815, 0, 0.8009], ["Sr", "2n", 0.2543, 0.5, 0.2049], ["Bi", "1a", 0, 0, 0], ["P", "1e", 0.5, 0.5, 0], ["I", "1f", 0, 0.5, 0.5], ["I", "1g", 0.5, 0, 0.5]]}}, "notes_on_the_results": {"notes": ["Through its 2 P and 3 I, Sr1 shares edges with 8 Sr, and corners with 9 Sr (Sr–P/I–Sr 85 to 180°). Through its 1 P and 3 I, Sr2 shares edges with 5 Sr, and corners with 10 Sr (Sr–P/I–Sr 84 to 180°). That count leaves out Bi.", "The formation energy is relative to fcc Sr (ferromagnetic in r²SCAN+rVV10, unlike the real metal; the moments lower that metal by about 8 meV per Sr atom), rhombohedral Bi, black P (measured enthalpies usually start from red P or else from white P, which lies higher) and solid I₂.", "No moments survive from a start with parallel spins.", "The band gap is direct, at Γ."], "on_the_method": {"known_error": "On compounds with a large volume per atom in our tests, it missed measured formation enthalpies by 0.06 eV per atom and volumes by 1.7% on average. Its competing phases and elements may have used any of our builds. Put on one zero, their energies agreed within 0.13 meV per atom in nine of ten, but about one magnetic run in fifty ended in another state."}}, "run_times": {"relaxation_and_ground_state": ["The learned potential PET-MAD, first guess at the structure, which DFT may not use (8 atoms): 9 s on 4 vCPUs (AMD EPYC).", "Our DFT code, r²SCAN+rVV10 single point, 2 runs (8 atoms): 8 s (24 k-points) and 14 s (32 k-points, spin-polarised) on 4 vCPUs (Intel Xeon).", "Our DFT code, r²SCAN+rVV10 relaxation (8 atoms, 32 k-points, 5 steps): 18 s on 4 vCPUs (Intel Xeon).", "Our DFT code, r²SCAN+rVV10 relaxation (8 atoms, 120 k-points, 3 steps): 7 s on 16 vCPUs (AMD EPYC).", "Our DFT code, r²SCAN+rVV10 single point with band energies (8 atoms, 32 k-points, bands at 88 k-points): 9 s on 16 vCPUs (Intel Xeon).", "Our DFT code, r²SCAN+rVV10 single point with band energies (8 atoms, 32 k-points, bands at 19 k-points): 16 s on 4 vCPUs (Intel Xeon).", "Our DFT code, r²SCAN+rVV10+SOC single point with band energies, 2 runs (8 atoms, 24 k-points): 8 s (bands at 12 k-points) and 13 s (with a search for the band edges over many further k-points) on 16 vCPUs (Intel Xeon).", "Together these used 14 vCPU-minutes."]}}